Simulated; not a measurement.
{"material": "amorphous SiO₂/largely crystalline HfO₂ with an oxide layer of 75% Lu and 25% Nb", "family": "dipole layers between amorphous silica and largely crystalline hafnia", "design": {"dopant": "Lu", "codopant": "Nb", "share": 25}, "added_cations_1e14_per_cm2": {"Lu": 5.44, "Nb": 1.81}, "method": "Learned potentials made this structure. NEP89 quenched the two films, and PET-MAD relaxed them, and then, with every mass set to 25 u, melted the middle of the stack at 5000 K, held it at 3200 K for 4.5 ps, cooled it to 1400 K in 9 ps and then to 100 K, and relaxed it. r²SCAN at 500 eV (PAW, Γ point, dipole correction) then relaxed it for up to 12 steps, towards 0.12 eV/Å. Atoms tagged 0 stayed where the potentials put them, and those tagged 2 moved as one body. The undoped stacks' and crystalline oxides' values were calculated beforehand in the DFT code, with the same PAW files. A threshold shift is the vacuum step of a blank, which is the same stack with a layer of HfO₂, less this stack's.", "check_against_measurements": "This method missed its check: for six elements, differences between mean shifts were 0.32 V off, where 0.25 was allowed and predicting no change gives 0.44. That supports a large change's direction, and not its size. The other quantities are unchecked. No measured shift was compared for Lu. No measured shift was compared for Nb.", "limits": "There is no silicon channel, gate metal or fixed charge, and the layer was put at the interface by hand. The potentials have no explicit long-range electrostatics. PET-MAD's energies favour large dipoles more than r²SCAN's do, so it probably exaggerates differences between layers. The slab's free faces can set its gap. The melt's height is fixed by an assumed volume for each oxide, which the added thickness mostly repeats.", "note": "This is one small glass. Its step scatters from glass to glass by 0.6 to 1.2 V, depending on the layer, so only the mean of many is a prediction. A state's shares are as the DFT code divides it among the atoms, and another division would give other shares.", "zero_of_the_shifts": "The blank only adds HfO₂ to HfO₂, which should shift nothing, yet its vacuum step lies 0.26 ± 0.05 V from that of the stack with no layer, for an unknown cause. So the zero of these shifts is unsure by about that much, and those from the blank were mostly more negative than the measured ones. This layer's mean shift is negative from the blank and positive from the stack with no layer, so the calculation doesn't show which way it moves a threshold.", "threshold_shift_of_all_cells_V": {"mean": -0.088, "standard_error": 0.078, "cells": 126, "mean_from_the_stack_with_no_layer": 0.186}, "r2SCAN": {"vacuum_step_hafnia_less_silica_eV": -0.865, "slab_gap_eV": 2.548, "highest_filled_state_shares": {"O": 0.95, "Si": 0.0, "Hf": 0.05, "Lu": 0.0, "Nb": 0.0}, "lowest_empty_state_shares": {"O": 0.33, "Si": 0.01, "Hf": 0.01, "Lu": 0.01, "Nb": 0.64}, "threshold_shift_V": -0.743, "largest_force_left_eV_per_angstrom": 0.063, "dopants": {"Lu": {"effective_coordination_number": 5.43, "oxygen_bond_angstrom": 2.217, "share_of_its_oxygens_on_Si": 0.5, "share_of_its_oxygens_on_Hf": 0.64}, "Nb": {"effective_coordination_number": 3.6, "oxygen_bond_angstrom": 1.844, "share_of_its_oxygens_on_Si": 0.14, "share_of_its_oxygens_on_Hf": 0.57}}, "Si_O_Si_bridges": 38, "oxygens_on_one_Si": 20, "O_O_bonds": 0}, "structure_from_the_learned_potentials": {"cell_angstrom": [10.5, 10.5, 29.0], "elements": "O O O Si O Si O Si O O O Si Si O Si O Si O O Si O O O Si Si O O O Si Si O Si O Si O Si O Si O Si O O Si O Si O O O O Si O O O O O O O O O O Si O Si O Si O O O O O Si O Hf Hf O Hf O O O O O O Hf O Hf Hf O Hf O Hf O O O O O Hf Hf Hf O O Hf O Hf O O O O Hf Hf O O O Hf O O O Hf O O Hf O O O Hf O O O O O O Hf O Hf O O O Hf O O Hf O O Hf O O O O O Lu O Nb Lu Nb Lu O O O O O Lu Lu O O Lu O O", "tags": "1110100110100011111010010000001110010101011001001011010100111100100011102221121221221211112211121112121211212121221211222122212121112122121212211111111111111111111111", "positions_angstrom": [[2.563, 5.924, 9.966], [6.267, 3.011, 11.452], [4.531, 0.261, 9.745], [3.048, 6.274, 8.448], [5.895, 7.203, 15.95], [3.704, 4.766, 5.983], [3.866, 1.414, 7.493], [5.294, 9.817, 10.813], [1.555, 7.905, 11.467], [5.513, 8.206, 5.368], [3.231, 6.629, 17.711], [8.765, 9.824, 6.301], [5.03, 0.634, 8.31], [2.208, 0.648, 5.544], [1.476, 5.885, 14.162], [6.099, 8.668, 9.877], [5.664, 7.336, 9.064], [7.266, 4.694, 15.461], [8.441, 1.524, 9.858], [8.962, 6.721, 6.492], [6.439, 6.818, 13.162], [8.94, 5.704, 7.772], [10.147, 10.12, 5.456], [1.13, 0.102, 14.115], [7.987, 1.631, 8.287], [7.657, 6.452, 5.521], [0.04, 3.918, 8.929], [5.44, 9.821, 7.418], [5.764, 9.775, 5.811], [8.961, 4.293, 8.568], [4.224, 9.407, 11.917], [1.104, 9.41, 11.223], [0.664, 1.493, 8.931], [3.611, 1.467, 5.893], [2.461, 5.691, 5.38], [3.062, 5.597, 16.487], [8.666, 0.412, 7.49], [7.425, 8.208, 13.506], [1.766, 6.825, 7.627], [0.928, 10.435, 9.038], [6.324, 6.992, 7.565], [5.859, 6.211, 10.364], [5.336, 3.058, 12.73], [6.371, 1.542, 8.36], [6.106, 6.777, 5.96], [8.345, 8.471, 12.275], [8.414, 3.063, 7.638], [5.112, 5.533, 5.557], [2.1, 10.136, 10.156], [1.471, 6.856, 6.018], [10.327, 9.639, 10.1], [10.452, 2.784, 11.292], [4.819, 0.511, 5.216], [1.148, 1.755, 14.04], [8.879, 8.308, 6.897], [3.878, 2.361, 12.758], [3.632, 4.993, 7.603], [3.628, 3.132, 5.57], [3.986, 6.817, 12.012], [2.246, 3.136, 10.406], [2.502, 6.618, 11.413], [4.579, 4.888, 16.299], [1.202, 9.896, 5.963], [1.726, 8.403, 5.483], [5.449, 6.164, 11.945], [1.096, 9.805, 7.567], [4.09, 7.516, 8.646], [7.354, 10.024, 5.484], [8.193, 4.464, 9.948], [5.223, 4.792, 12.98], [0.786, 2.847, 9.855], [10.402, 6.494, 5.75], [4.089, 9.274, 23.35], [9.346, 9.269, 23.362], [5.236, 0.521, 23.784], [0.716, 9.123, 19.457], [0.845, 1.993, 17.661], [0.31, 2.269, 21.965], [6.285, 9.205, 17.971], [5.561, 5.773, 21.965], [5.232, 4.023, 23.779], [1.649, 7.403, 20.044], [4.085, 5.77, 23.349], [8.092, 2.269, 21.779], [2.091, 2.222, 19.336], [1.427, 0.521, 22.247], [3.545, 3.647, 18.883], [10.011, 7.984, 16.242], [1.462, 4.065, 20.122], [7.816, 9.444, 19.407], [0.312, 9.27, 21.967], [8.087, 5.772, 21.778], [9.478, 8.202, 19.69], [6.741, 3.583, 20.129], [9.47, 6.424, 17.339], [1.422, 7.519, 22.243], [1.24, 2.918, 15.816], [9.494, 0.838, 17.009], [6.923, 7.607, 19.986], [2.796, 0.525, 23.723], [8.077, 2.426, 14.343], [10.489, 7.515, 23.777], [2.702, 5.63, 19.622], [5.231, 7.521, 23.78], [0.582, 10.121, 12.58], [9.435, 0.435, 19.106], [8.05, 0.521, 23.74], [5.516, 4.105, 18.736], [4.086, 2.27, 23.352], [1.416, 0.473, 20.116], [2.835, 5.767, 21.76], [1.092, 4.322, 14.345], [1.423, 4.019, 22.245], [2.84, 9.282, 21.762], [8.563, 1.387, 12.78], [5.567, 9.274, 21.97], [8.386, 2.27, 19.719], [1.796, 5.638, 12.528], [2.792, 4.022, 23.718], [9.344, 2.266, 23.362], [0.307, 5.768, 21.962], [0.46, 6.977, 14.719], [8.046, 7.521, 23.735], [6.677, 4.021, 22.261], [10.489, 4.018, 23.779], [7.886, 0.712, 15.639], [2.839, 2.268, 21.761], [8.4, 3.95, 13.14], [2.793, 7.523, 23.712], [7.02, 0.639, 20.117], [6.912, 9.5, 16.013], [8.22, 2.26, 17.743], [9.341, 5.767, 23.361], [4.679, 5.801, 19.594], [8.046, 4.02, 23.735], [8.096, 9.278, 21.779], [8.308, 3.098, 11.368], [10.493, 0.518, 23.782], [0.789, 8.853, 17.552], [6.681, 0.522, 22.264], [2.913, 6.164, 14.947], [5.566, 2.271, 21.971], [6.676, 7.522, 22.262], [9.656, 2.791, 15.757], [0.074, 10.248, 15.327], [9.219, 4.119, 19.268], [1.851, 4.602, 16.849], [3.164, 2.271, 15.824], [4.538, 0.133, 13.57], [2.631, 10.098, 14.259], [5.824, 5.629, 15.018], [8.49, 10.356, 11.36], [4.386, 1.432, 16.904], [5.566, 7.215, 18.259], [6.308, 9.29, 14.011], [5.08, 0.031, 15.866], [5.702, 2.613, 17.377], [3.478, 0.978, 18.424], [6.93, 5.488, 18.111], [1.818, 3.164, 12.461], [8.739, 4.383, 17.174], [6.437, 0.127, 11.575], [8.225, 8.076, 14.955], [8.64, 6.195, 19.655], [8.666, 9.378, 17.225], [6.039, 2.439, 14.078]]}, "structure_after_r2SCAN": {"cell_angstrom": [10.5, 10.5, 29.0], "elements": "O O O Si O Si O Si O O O Si Si O Si O Si O O Si O O O Si Si O O O Si Si O Si O Si O Si O Si O Si O O Si O Si O O O O Si O O O O O O O O O O Si O Si O Si O O O O O Si O Hf Hf O Hf O O O O O O Hf O Hf Hf O Hf O Hf O O O O O Hf Hf Hf O O Hf O Hf O O O O Hf Hf O O O Hf O O O Hf O O Hf O O O Hf O O O O O O Hf O Hf O O O Hf O O Hf O O Hf O O O O O Lu O Nb Lu Nb Lu O O O O O Lu Lu O O Lu O O", "tags": "1110100110100011111010010000001110010101011001001011010100111100100011102221121221221211112211121112121211212121221211222122212121112122121212211111111111111111111111", "positions_angstrom": [[2.58, 5.811, 9.918], [6.33, 2.795, 11.302], [4.518, 0.191, 9.722], [3.048, 6.274, 8.448], [5.892, 6.761, 15.769], [3.704, 4.766, 5.983], [3.866, 1.414, 7.493], [5.242, 9.673, 10.744], [1.529, 7.735, 11.365], [5.513, 8.206, 5.368], [3.232, 6.271, 17.54], [8.765, 9.824, 6.301], [5.03, 0.634, 8.31], [2.208, 0.648, 5.544], [1.428, 5.568, 14.032], [6.155, 8.599, 9.832], [5.66, 7.271, 9.045], [7.192, 4.218, 15.373], [8.446, 1.421, 9.837], [8.962, 6.721, 6.492], [6.468, 6.434, 13.012], [8.94, 5.704, 7.772], [10.147, 10.12, 5.456], [1.124, -0.182, 13.996], [7.987, 1.631, 8.287], [7.657, 6.452, 5.521], [0.04, 3.918, 8.929], [5.44, 9.821, 7.418], [5.764, 9.775, 5.811], [8.961, 4.293, 8.568], [4.163, 9.124, 11.761], [1.047, 9.234, 11.145], [0.614, 1.45, 8.893], [3.611, 1.467, 5.893], [2.461, 5.691, 5.38], [3.035, 5.246, 16.323], [8.666, 0.412, 7.49], [7.406, 7.84, 13.334], [1.766, 6.825, 7.627], [0.889, 10.398, 9.036], [6.324, 6.992, 7.565], [5.792, 6.086, 10.271], [5.35, 2.733, 12.539], [6.371, 1.542, 8.36], [6.106, 6.777, 5.96], [8.278, 8.215, 12.092], [8.414, 3.063, 7.638], [5.112, 5.533, 5.557], [2.038, 10.09, 10.173], [1.471, 6.856, 6.018], [10.29, 9.503, 10.008], [10.492, 2.682, 11.236], [4.819, 0.511, 5.216], [1.169, 1.463, 13.895], [8.879, 8.308, 6.897], [3.903, 2.016, 12.54], [3.632, 4.993, 7.603], [3.628, 3.132, 5.57], [3.954, 6.567, 12.024], [2.276, 3.054, 10.3], [2.478, 6.45, 11.377], [4.513, 4.482, 16.112], [1.202, 9.896, 5.963], [1.726, 8.403, 5.483], [5.396, 5.888, 11.844], [1.096, 9.805, 7.567], [4.09, 7.516, 8.646], [7.354, 10.024, 5.484], [8.223, 4.408, 9.973], [5.154, 4.466, 12.811], [0.798, 2.806, 9.79], [10.402, 6.494, 5.75], [3.994, 8.715, 23.132], [9.251, 8.71, 23.144], [5.141, -0.038, 23.566], [0.659, 8.583, 19.274], [0.82, 1.553, 17.504], [0.215, 1.71, 21.747], [6.247, 8.729, 17.77], [5.466, 5.214, 21.747], [5.137, 3.465, 23.561], [1.546, 6.836, 19.83], [3.99, 5.212, 23.131], [7.997, 1.71, 21.561], [2.073, 1.678, 19.183], [1.332, -0.038, 22.029], [3.507, 3.116, 18.682], [9.929, 7.504, 16.12], [1.405, 3.513, 19.914], [7.753, 8.939, 19.209], [0.218, 8.712, 21.748], [7.992, 5.214, 21.56], [9.405, 7.684, 19.464], [6.651, 3.043, 19.92], [9.437, 5.927, 17.161], [1.327, 6.961, 22.025], [1.222, 2.555, 15.699], [9.498, 0.389, 16.837], [6.831, 7.104, 19.797], [2.701, -0.033, 23.504], [8.04, 2.07, 14.248], [10.394, 6.957, 23.559], [2.623, 5.091, 19.392], [5.137, 6.963, 23.562], [0.479, 9.85, 12.517], [9.382, -0.06, 18.935], [7.955, -0.037, 23.522], [5.463, 3.638, 18.543], [3.992, 1.712, 23.134], [1.358, -0.076, 19.911], [2.74, 5.209, 21.542], [1.114, 3.993, 14.225], [1.328, 3.46, 22.026], [2.746, 8.723, 21.544], [8.578, 1.154, 12.638], [5.472, 8.715, 21.752], [8.332, 1.745, 19.526], [1.736, 5.412, 12.405], [2.697, 3.464, 23.5], [9.249, 1.708, 23.143], [0.212, 5.209, 21.743], [0.38, 6.632, 14.555], [7.952, 6.963, 23.517], [6.582, 3.463, 22.043], [10.394, 3.459, 23.561], [7.884, 0.29, 15.438], [2.744, 1.71, 21.543], [8.386, 3.687, 13.148], [2.698, 6.964, 23.494], [6.944, 0.113, 19.907], [6.884, 9.096, 15.833], [8.177, 1.781, 17.558], [9.246, 5.208, 23.142], [4.591, 5.301, 19.393], [7.951, 3.462, 23.517], [8.001, 8.72, 21.561], [8.373, 2.968, 11.335], [10.398, -0.041, 23.564], [0.745, 8.372, 17.366], [6.586, -0.036, 22.046], [2.853, 5.86, 14.815], [5.471, 1.712, 21.753], [6.582, 6.963, 22.044], [9.645, 2.413, 15.618], [0.1, 9.991, 15.228], [9.135, 3.618, 19.126], [1.835, 4.25, 16.744], [3.132, 1.881, 15.686], [4.547, -0.163, 13.442], [2.614, 9.782, 14.1], [5.804, 5.194, 14.855], [8.368, 10.142, 11.228], [4.34, 1.009, 16.76], [5.481, 6.754, 18.07], [6.259, 8.876, 13.852], [5.076, -0.344, 15.694], [5.686, 2.178, 17.161], [3.477, 0.454, 18.274], [6.887, 5.023, 17.964], [1.886, 2.904, 12.368], [8.679, 3.898, 17.035], [6.315, -0.022, 11.622], [8.213, 7.69, 14.768], [8.545, 5.69, 19.481], [8.626, 8.934, 17.035], [6.012, 2.102, 13.9]]}, "run_times": ["melt and quench of 2 cells with the learned potential PET-MAD, 64 runs (166 atoms): 3,004 to 6,030 s each on 4 vCPUs (AMD EPYC).", "r²SCAN relaxation, 127 runs (166 atoms): 113 to 1,209 s each on 16 vCPUs (AMD EPYC, Intel Xeon).", "HSE06 single point, 4 runs (166 atoms): 428 to 587 s each on 16 vCPUs (AMD EPYC)."]}